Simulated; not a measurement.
{"material": "amorphous Ca₆₈Zr₂₀B₇Mg₅", "nominal_atomic_percent": {"B": 7.0, "Ca": 68.0, "Mg": 5.0, "Zr": 20.0}, "how_its_cells_were_made": "The learned potential PET-MAD-S 1.6 cooled 6 melts of about 100 atoms (starting temperature 3600 to 4000 K) at 98 to 110 K/ps, with its pressure corrected to DFT's, to 45% of their starting temperature, and then to 300 K in a few ps. VASP, in r²SCAN at one k-point, without spin, then relaxed each glass's atoms and volume at 0 K. So fast a quench leaves more disorder than a real glass has, and the composition may really crystallise or unmix.", "caution": "Some of these results are doubtful; see the notes after them.", "cell": "Number 4 of 6. One cell's values scatter about the glass's.", "atoms_in_the_cell": {"B": 8, "Ca": 69, "Mg": 5, "Zr": 20}, "structure": {"method": "A learned potential's quench, relaxed in r²SCAN by VASP.", "cubic_cell_side_angstrom": 15.372, "positions_angstrom": {"B": [[9.07, 14.94, 8.77], [0.79, 14.28, 10.33], [6.56, 12.51, 5.62], [12.53, 13.48, 11.55], [10.2, 11.85, 9.56], [3.22, 1.22, 4.58], [8.05, 12.07, 6.3], [5.98, 14.05, 5.0]], "Ca": [[13.12, 13.18, 14.19], [1.1, 11.59, 15.06], [7.99, 12.11, 14.31], [12.88, 8.16, 5.57], [13.6, 1.32, 0.39], [7.98, 10.12, 1.91], [13.86, 2.68, 5.82], [6.14, 8.04, 9.28], [2.05, 15.23, 0.16], [6.49, 9.83, 5.39], [9.79, 1.22, 6.86], [4.97, 5.29, 0.29], [10.12, 3.82, 12.67], [5.73, 8.82, 14.22], [7.02, 14.8, 1.33], [4.26, 9.16, 2.32], [14.71, 11.39, 5.39], [7.13, 6.46, 3.27], [2.26, 9.79, 11.72], [10.81, 7.63, 2.56], [0.51, 3.71, 9.45], [8.79, 6.68, 14.93], [14.05, 9.73, 1.97], [3.26, 2.3, 12.44], [6.87, 3.61, 6.07], [2.63, 0.63, 9.15], [2.36, 7.23, 8.92], [5.55, 11.23, 11.39], [3.78, 6.18, 12.31], [14.21, 5.34, 2.81], [1.23, 3.99, 15.03], [10.87, 12.8, 1.78], [11.39, 7.34, 11.34], [9.22, 7.37, 6.71], [10.58, 0.96, 3.16], [1.39, 14.84, 5.52], [13.09, 6.7, 14.82], [4.69, 6.58, 6.14], [15.37, 0.53, 12.25], [12.7, 5.78, 8.31], [2.37, 9.47, 5.49], [12.56, 14.32, 5.5], [11.81, 2.45, 9.56], [6.21, 14.91, 12.67], [0.44, 6.14, 6.12], [1.44, 12.53, 8.44], [8.83, 9.79, 11.45], [2.78, 5.67, 3.15], [6.7, 3.27, 12.98], [14.39, 0.02, 8.75], [4.54, 12.38, 0.04], [10.62, 4.49, 4.84], [14.63, 9.32, 9.02], [11.17, 4.03, 0.95], [9.83, 0.58, 14.65], [4.65, 4.29, 9.32], [7.72, 3.11, 1.72], [2.67, 13.56, 12.01], [2.65, 3.24, 6.2], [14.23, 9.72, 13.01], [6.59, 1.31, 9.33], [0.05, 6.52, 11.76], [13.55, 3.59, 12.7], [8.65, 4.71, 9.39], [1.61, 7.77, 15.22], [10.37, 10.77, 5.03], [10.95, 9.94, 14.56], [1.32, 2.12, 2.95], [14.73, 13.73, 2.43]], "Mg": [[7.28, 6.48, 12.05], [13.23, 12.29, 8.19], [2.48, 12.18, 3.11], [3.67, 10.3, 8.47], [4.67, 1.87, 0.36]], "Zr": [[7.2, 14.42, 7.13], [9.25, 0.53, 10.97], [11.32, 10.0, 8.4], [4.25, 14.84, 3.36], [4.92, 13.65, 9.06], [7.1, 0.74, 4.41], [14.69, 12.79, 11.12], [8.75, 10.4, 8.18], [10.27, 13.4, 12.35], [12.07, 0.34, 12.15], [8.15, 13.11, 10.06], [11.87, 11.22, 11.06], [4.22, 12.73, 5.95], [4.71, 0.52, 6.25], [9.94, 13.07, 7.33], [8.42, 13.52, 4.42], [6.34, 11.58, 8.0], [5.76, 12.28, 3.27], [11.24, 14.18, 9.61], [4.76, 2.45, 3.51]]}}, "density": {"method": "The volume that VASP's r²SCAN gave after the learned potential's quench.", "known_error": "Against 31 measured amorphous metals it was 3% high on average, and its root-mean-square error in a change was 9%.", "g_per_cm3": 2.19}, "resistivity": {"method": "Calculated by the Kubo–Greenwood formula, in r²SCAN without spin, by our plane-wave PAW DFT code, at 500 eV on a shifted 3×3×3 mesh. The formula's delta function is broadened to a half-width of 0.1 eV at 1/e of its height. The conductivity is averaged over the axes. The structure is VASP's relaxed one, with no thermal motion, so the temperature enters only by the Fermi function. Spin–orbit coupling, localisation beyond the cell, and a real sample's impurities, voids and surfaces are left out.", "known_error": "It narrowly missed our bar on 93 measured amorphous metals with under 40% of Mn, Fe and Co. It was about 10% low on average, and the root-mean-square error of the logarithm was 26% (32% among films), against 53% for one constant. By a split made afterwards, the 71 that are based on transition metals give 21% against 28%, with 83% of clearly different pairs in the right order, where our bar is 85%. All ten that measure over 300 µΩ cm came out at 0.4 to 0.7 of that. Only one of the 93 held nitrogen, and none was a boride or phosphide of an early transition metal.", "cautions": ["Some of these results are doubtful; see the notes after them."], "at_300_k_microohm_cm": 117.0, "at_other_broadenings_microohm_cm": {"0.05 eV": 109.0, "0.2 eV": 128.0, "0.4 eV": 161.0}, "notes_on_the_results": {"cautions": ["In this cell, the program found no broadening at which the conductivity is level at 300 K.", "Among the checked alloys that were calculated at 100 to 200 µΩ cm, one constant did as well as this method (22%), so a small difference from another such alloy may not be real."]}}, "density_of_states": {"method": "Our sums over the same levels, in r²SCAN without spin, by our plane-wave PAW DFT code, each broadened by exp(−x²/s²) with s = 0.15 eV, and counting both spins.", "known_error": "It wasn't checked against measurements. A measured Sommerfeld coefficient is larger than the bare one, by the electrons' coupling to vibrations and spins.", "at_the_fermi_level_per_ev_and_atom": 1.1}, "notes_on_the_results": {"caution": ["Some or all of this alloy's cells have partly unmixed, into domains about as wide as a cell. So the values can depend on the cell's size, and needn't be a uniform glass's."]}, "run_times": ["r²SCAN ground state and Kubo–Greenwood sums in our DFT code (102 atoms): 1,698 s on 16 vCPUs (Intel Xeon)."]}